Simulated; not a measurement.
{"formula": "LiCa3OsO6", "space_group": "R-3c", "property": "relaxed structure and ground state", "method": {"name": "r²SCAN", "program": "VASP 6.6.1", "in_general": "The crystal is relaxed with density functional theory in VASP, a plane-wave PAW code, using r²SCAN, a meta-GGA functional, with spin. DFT starts from a learned potential's guess (PET-MAD or PET-OMat) where that lies near the starting structure, and from the starting structure too where the guess goes far. A few collinear magnetic orders are tried wherever a moment survives, and the relaxation keeps the starting symmetry unless such an order lowers it. All this is at 0 K, for perfectly ordered crystals, without zero-point energy, spin–orbit coupling, a Hubbard U or long-range dispersion forces. VASP gives the energies, forces and stresses, and our own optimiser moves the atoms and the cell, with the stress corrected for the finite cutoff."}, "values": {"volume_Å3_per_atom": 12.07, "density_g_per_cm3": 5.17, "formation_energy_eV_per_atom": -2.534, "cohesive_energy_eV_per_atom": 5.51, "band_gap_eV": 1.52, "least_direct_gap_eV": 1.52, "magnetic_order": "antiferromagnetic", "net_spin_moment_μB_per_formula_unit": 0.0, "largest_atomic_spin_moment_μB": 1.32}, "structure": {"cell": {"a": 9.252, "c": 10.741}, "sites": [["Li", "6a", 0, 0, 0.25], ["Ca", "18e", 0.3542, 0, 0.25], ["Os", "6b", 0, 0, 0], ["O", "36f", 0.0292, 0.1851, 0.3936]], "relaxed_in": "r²SCAN", "starting_structure": "a measured one from the Crystallography Open Database", "before_relaxation": {"space_group": "R-3c", "cell": {"a": 9.274, "c": 10.78}, "sites": [["Li", "6a", 0, 0, 0.25], ["Ca", "18e", 0.3543, 0, 0.25], ["Os", "6b", 0, 0, 0], ["O", "36f", 0.0277, 0.1835, 0.3943]]}}, "measured": ["Measured at 290 K: a = 9.274 Å and c = 10.780 Å (Shi et al., Journal of the American Chemical Society, 2010; COD 4102563). The relaxed volume is 0.8% smaller. In the measured cell, the relaxed fractional coordinates put every atom within 0.02 Å of its measured place."], "notes_on_the_results": {"notes": ["Relaxed LiCa₃OsO₆: space group R-3c, 22 atoms in the primitive cell, 12.07 Å³ per atom, 5.17 g/cm³", "Neighbours: Li has 6 O at 2.22 Å [distorted LiO₆ trigonal prism]. Ca has 8 O at 2.31 to 2.75 Å. Os has 6 O at 1.96 Å [OsO₆ octahedron]. O has 1 Os at 1.96 Å, 1 Li at 2.22 Å and 4 Ca at 2.31 to 2.75 Å. The shortest Li–Os distance is 2.69 Å, Ca–Os 3.12 Å, Li–Ca 3.28 Å and Ca–Ca 3.49 Å.", "Formation energy: −2.534 eV per atom, from bcc Li (space group Im-3m), fcc Ca (space group Fm-3m), hcp Os (space group P6_3/mmc) and O₂ molecules.", "Magnetism: antiferromagnetic, with no net moment. Spins are opposed in all of the Os–Os pairs at 5.37 Å and in all at 5.63 Å. The spins form alternating (101) layers, 3.2 Å apart. The moments within atomic spheres, whose radii are about 0.4 of each atom's shortest bond and so grow with it, are Os ±1.32, O ±0.11 μB.", "This is the lowest state found from seven collinear starts. On the structure relaxed from parallel spins, rougher runs with fewer k-points give the states these energies in meV per Os, by the share of Os–Os pairs that are opposed: this order (all at 5.37 Å, all at 5.63 Å and none at 6.43 Å), −48; all at 5.37 Å, 1/3 at 5.63 Å and 2/3 at 6.43 Å, −35; half at 5.37 Å, half at 5.63 Å and all at 6.43 Å, −29; half at 5.37 Å, half at 5.63 Å and 1/3 at 6.43 Å, −28; parallel, 0. With the full k-points, and relaxed only where that promised a gain, this state lies 48 meV per Os below parallel spins. Relaxing this order promised next to no gain, so its structure is the one to which the parallel start relaxed. The list leaves out further states, from −21 up.", "Band gap (r²SCAN): 1.52 eV, direct, at the zone-boundary point k = (0.5, 0, 0.5). Here k is in the reciprocal axes of the conventional cell."]}, "run_times": {"this_calculation": ["The learned potential PET-MAD, first guess at the structure, which DFT may not use (22 atoms): 15 s on 4 vCPUs (Intel Xeon).", "VASP, r²SCAN single point, 5 runs (22 atoms, light settings): from 5.2 min (54 k-points) to 13 min (4×4×4 k-mesh, spin-polarised) on 4 vCPUs (AMD EPYC), summing to 49 min.", "VASP, r²SCAN single point, 8 runs (spin-polarised): from 4.8 min (22 atoms, 108 k-points) to 21 min (44 atoms, 32 k-points, light settings) on 16 vCPUs, summing to 1.8 h.", "The learned potential PET-OMat, finite-difference Hessian to precondition DFT's relaxation (22 atoms): 14 s on 4 vCPUs (AMD EPYC).", "VASP, r²SCAN relaxation (22 atoms, 54 k-points, spin-polarised, 2 steps): 10 min on 16 vCPUs (AMD EPYC).", "VASP, r²SCAN single point with band energies (22 atoms, 108 k-points, bands at 148 k-points, spin-polarised): 29 min on 16 vCPUs (AMD EPYC).", "Together these used 43 vCPU-hours."]}}